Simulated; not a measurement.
{"fragment": "CCHCHC", "formula": "C4H2", "face": "C54-TiSi₂(111)", "about": "Part of a network of reactions for the thermal atomic layer deposition of TiSi2 on itself. The slab was cut from the crystal at rev-vdW-DF2's lattice (a = 4.805, b = 8.267, c = 8.541 Å), and is 6.9 Å thick, with its lowest 42% of atoms held and Si outermost. In rev-vdW-DF2 it had the lowest surface energy of 26 endings of 9 low-index faces that aren't polar, each in its smallest cell, at chemical potentials midway between those of the film's equilibria with its two neighbouring solids. In rev-vdW-DF2's tests of this slab with Cl, CO and an adatom, a finer k-mesh than the energies' moved an energy of adsorption by up to 0.01 eV (1.1%), a wider cell (where the site was the same) by 0.006 eV (0.5%), and more held layers by 0.04 eV (3.5%), where the percentages are of those energies' mean size. The film is taken to be this form of the crystal, though it may grow in another, or be amorphous.", "method": "Plane-wave PAW DFT. rev-vdW-DF2 made the structures and vibrations, from starts that learned potentials proposed, and r²SCAN+rVV10, optB88-vdW and RPBE are single points on those structures. optB88-vdW is close kin to rev-vdW-DF2, so their agreement shows little, and RPBE has no dispersion, so it binds large fragments too weakly. A star marks what is adsorbed. Each fragment is alone in its cell on a clean face, where a film that grows is crowded and rough. Energies are electronic, with no zero-point energy unless they say so. The slab is Ti24Si48, with its lowest 30 atoms held, in a cell of 1.36 nm² by 22.5 Å, with a dipole correction. Its k-mesh is 2×2 shifted for structures and 3×3 for energies, which are extrapolated from a Gaussian smearing of 0.2 eV. Each energy had a search for lower electronic states. rev-vdW-DF2's also tested for a magnet, and the other methods have spin only where it found one. Free molecules and solids were relaxed in rev-vdW-DF2 too, in cells and meshes of their own, and each method has one cutoff for them and the slab. Atoms count as bonded within 1.22 times the sum of their covalent radii plus 0.1 Å, and hollows of different stacking aren't told apart. Wavenumbers are with the slab held still, so by the reduced mass the stretch of a bond to one of its atoms is too low, by up to about half where that atom is much the lighter.", "search": "The learned potential PET-MAD relaxed 112 starts, which were made by docking it at random sites. It then tried 64 changes to the lowest. Another learned potential relaxed 144 more starts. DFT relaxed 5 of the proposed structures.", "known_errors": ["Against 9 binding energies of H, O and small molecules on Ru, Rh and Ir, derived from measurements, the mean absolute error was 0.33 eV (29% of the mean size) in rev-vdW-DF2, 0.49 (43%) in r²SCAN+rVV10, 0.33 (29%) in optB88-vdW and 0.29 (25%) in RPBE. In rev-vdW-DF2, all of them were too strong. RPBE's error is mostly that of NH₃ and two alkanes, which it binds too weakly or not at all. In rev-vdW-DF2, 7 differences between them of over 0.2 eV (0.61 on average) were 25% off, and 100% had the right sign. So rev-vdW-DF2 missed our pass mark (0.2 eV and 25%, with differences under 50% off and 85% right in sign). Trends between faces are barely tested. No measured case had a halogen, a precursor or a large ligand, or was on Mo or a compound.", "A random 75 early fragments were searched again, about three times as hard and from another seed. In rev-vdW-DF2 that found a state over 0.1 eV lower (3% of a mean formation energy) in 6 of them, by at most 0.8 eV. The larger ones among them had had about 50 to 65 starts on PET-MAD, where later ones have 112."], "first_starts_that_became_something_else_on_PET-MAD": {"CHCCHC*": 3, "CCHCC* + H*": 1, "cyclo[CCH(C)CH]*": 1}, "formation_energy_eV": {"reaction": "4 CH4(g) → CCHCHC* + 7 H2(g)", "rev-vdW-DF2": 5.17, "r²SCAN+rVV10": 5.89, "optB88-vdW": 5.19, "RPBE": 6.57, "range": "1.40 eV, 25% of their mean size (0.72 eV without RPBE)", "signs": "agree"}, "in_rev-vdW-DF2": {"bonded": "C to 3 Si and 2 Ti; C to 1 Ti (×2); C to 2 Si and 1 Ti", "bonds_to_the_slab_Å": {"C1–Si(s)": [1.92, 1.93, 2.29], "C1–Ti(s)": [2.49, 2.57], "C2–Ti(s)": [2.37], "C4–Ti(s)": [2.32], "C6–Si(s)": [1.84, 1.89], "C6–Ti(s)": [2.24]}, "own_bonds_Å": {"C1–C2": 1.47, "C2–H3": 1.09, "C2–C4": 1.42, "C4–H5": 1.09, "C4–C6": 1.42}, "bader_charge_e": -3.31, "bader_charges_e": {"C1": -1.6, "C2": -0.15, "H3": 0.05, "C4": -0.11, "H5": 0.05, "C6": -1.55}, "work_function_eV": {"clean": 4.68, "with_it": 4.52}, "d_band_centre_of_the_bonded_atoms_when_clean_eV": 1.08, "largest_move_of_a_slab_atom_Å": 0.94, "wavenumbers_cm-1": "224 269 291 379 450 497 558 718 807 836 866 1017 1097 1165 1318 1337 3042 3055", "poses_and_their_eV_above_it_on_the_structures_mesh": [["C to 3 Si and 2 Ti; C to 1 Ti (×2); C to 2 Si and 1 Ti", 0.0], ["C to 2 Si and 1 Ti; C to 1 Ti (×2); C to 2 Si and 2 Ti", 0.01], ["C to 2 Si and 1 Ti (×2)", 0.2], ["C to 2 Si and 1 Ti; C to 2 Si and 2 Ti", 0.37], ["C to 1 Si and 2 Ti; C to 2 Si and 2 Ti", 0.4]], "structure_Å": "C1 0.00 0.00 0.51; C2 -1.13 -0.54 1.28; H3 -1.07 -1.52 1.76; C4 -2.26 0.30 1.44; H5 -3.12 -0.01 2.04; C6 -2.19 1.53 0.73; Ti(s) 0.75 0.60 -1.87; Ti(s) -2.08 -0.06 -0.84; Si(s) -0.25 -1.76 -0.93; Si(s) 1.68 -0.94 0.33; Si(s) -0.38 1.87 0.29; Si(s) -3.29 2.30 -0.53"}, "notes_on_the_results": {"doubts": ["It moves an atom of the slab by 0.94 Å, so it doesn't simply lie on the face as that was cut."]}, "run_times": ["a search for a fragment's poses with the learned potential PET-MAD (78 atoms): 347 s on 16 vCPUs (AMD EPYC).", "relaxations with a learned potential, and not DFT (78 atoms): 20 s on one shared H100.", "rev-vdW-DF2 relaxation of a slab, 6 runs (72 to 78 atoms): 25 to 225 s each on 16 vCPUs (AMD EPYC).", "rev-vdW-DF2 single point on a slab, with a search for lower electronic states, 4 runs (72 to 78 atoms): 15 to 199 s each on 16 vCPUs (AMD EPYC).", "r²SCAN+rVV10 single point on a slab, with a search for lower electronic states, 2 runs (72 to 78 atoms): 68 to 111 s each on 16 vCPUs (AMD EPYC).", "optB88-vdW single point on a slab, with a search for lower electronic states, 2 runs (72 to 78 atoms): 23 to 33 s each on 16 vCPUs (AMD EPYC).", "RPBE single point on a slab, with a search for lower electronic states, 2 runs (72 to 78 atoms): 29 to 31 s each on 16 vCPUs (AMD EPYC).", "rev-vdW-DF2 force constants of an adsorbate by finite differences in the DFT code (78 atoms): 363 s on 16 vCPUs (AMD EPYC)."]}